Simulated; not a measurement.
{"formula": "ZrMnIr", "space_group": "Imma", "property": "magnetic ground state among collinear orders", "method": {"name": "r²SCAN", "program": "dft", "known_error": "On metals of V to Ni other than oxides and halides in our tests, it told rightly whether a magnet has a net moment or is an antiferromagnet in 82 of 96, made strong magnets' net moments 14% too large on average, and gave moments to 13 of 22 that have no magnetic order. Its competing phases and elements may have used any of our builds. Put on one zero, their energies agreed within 0.13 meV per atom in nine of ten, but about one magnetic run in fifty ended in another state."}, "notes": ["The moments are spins alone, and a site's is that within a sphere whose radius is about 0.4 of its atom's shortest bond.", "The values with spin–orbit coupling rest on a further run, with no atom moved and the spins started along c. All the others leave it out.", "Plain r²SCAN's moments in the antiferromagnetic metals that we tested were about right where the measured ones are large, but 1 to 2 μB too high where those are about 2 μB or less. Plain r²SCAN also gives moments, small or large, to many metals that have no magnetic order.", "r²SCAN's large moments on Mn made several metals' volumes over 5% too large in our tests."], "caution": "Some of these results are doubtful; see the notes after them.", "structure": {"cell": {"a": 5.029, "b": 5.391, "c": 7.217}, "sites": [["Zr", "4e", 0, 0.25, 0.6259], ["Mn", "4c", 0.25, 0.25, 0.25], ["Ir", "4a", 0, 0, 0]], "relaxed_in": "r²SCAN", "starting_structure": "a calculated one from the Alexandria database"}, "values": {"magnetic_order": "antiferromagnetic", "kind_of_order_is_decided_in_this_method": true, "net_moment_μB_per_formula_unit": 0.0, "site_moments_μB": {"Zr": [0.15, -0.15, 0.0], "Mn": [3.17, -3.17], "Ir": [0.15, -0.15, 0.0]}, "with_spin_orbit": {"sizes_of_spin_moments_μB": {"Zr": {"from": 0.01, "to": 0.15}, "Mn": 3.16, "Ir": {"from": 0.0, "to": 0.14}}}, "without_it_on_the_same_k_points": {"sizes_of_spin_moments_μB": {"Zr": {"from": 0.0, "to": 0.15}, "Mn": 3.17, "Ir": {"from": 0.0, "to": 0.15}}}, "list_of_orders": [{"order": "the ground state's order (spins opposed in half of the Mn–Mn pairs at 2.56 Å, half at 4.47 Å and none at 5.39 Å)", "energy_meV_per_magnetic_atom": -61}, {"order": "spins opposed in all of the Mn–Mn pairs at 2.56 Å, all at 4.47 Å and none at 5.39 Å", "energy_meV_per_magnetic_atom": -33}, {"order": "parallel spins", "energy_meV_per_magnetic_atom": 0}, {"order": "spins opposed in none of the Mn–Mn pairs at 2.56 Å, half at 4.47 Å and all at 5.39 Å", "energy_meV_per_magnetic_atom": 9.2}]}, "ground_state": {"method": "r²SCAN", "program": "dft", "energy_above_hull_meV_per_atom": 0}, "notes_on_the_results": {"notes": ["By their coarse meshes of k-points, the list's energies can be several meV off.", "Spins are opposed in half of the Mn–Mn pairs at 2.51 Å.", "This is the lowest state found from ten collinear starts. The list's distances and energies, per Mn, are from rougher runs with fewer k-points, on the structure relaxed from parallel spins. With the two compared states relaxed and with the full k-points, this state lies 76 meV per Mn below parallel spins. The list leaves out further states, from +20 up.", "In its magnetic order, a distortion shifts atoms by up to 0.03 Å, which is averaged out in the structure that is given."]}}